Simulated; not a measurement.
{"formula": "CuSiF6·4H2O", "space_group": "P2_1/c", "property": "Bader charges", "method": {"name": "r²SCAN+U+rVV10 (U = 3 eV on Cu), with Bader's analysis of the density", "program": "our DFT code", "known_error": "In our tests on over 100 crystals, our DFT code's and VASP's mean charges of an element differed by 0.01 e in the median, and by about 0.3 e at most, in perchlorates, where our DFT code's match a calculation with all the electrons."}, "notes": ["A Bader charge is not an oxidation state: in a salt it's usually smaller, and in an alloy it also counts how the atoms share the space.", "Our own script averages the atoms' charges, and gives any maximum of the density on a bond between two like atoms of a non-metal or metalloid to those atoms.", "The remaining notes are on the crystal's structure and ground state.", "In our tests on five chlorides and bromides, the gap in r²SCAN with a U was up to 1.5 eV too narrow. We have tested no fluoride, whose gap may be several eV too narrow.", "r²SCAN+U+rVV10 can choose the wrong magnetic order, or give one to a crystal that really has none."], "caution": "The crystal's structure or ground state is in some doubt; see the notes after the results.", "structure": {"cell": {"a": 5.165, "b": 9.455, "c": 7.144, "beta": 106.01}, "sites": [["Cu", "2a", 0, 0, 0], ["H", "4e", 0.2477, 0.1223, 0.7836], ["H", "4e", 0.2183, 0.6432, 0.2846], ["H", "4e", 0.2169, 0.7329, 0.466], ["H", "4e", 0.2441, 0.2227, 0.956], ["Si", "2d", 0.5, 0, 0.5], ["O", "4e", 0.1102, 0.6644, 0.374], ["O", "4e", 0.259, 0.1234, 0.9224], ["F", "4e", 0.2469, 0.1024, 0.5375], ["F", "4e", 0.2959, 0.5609, 0.7914], ["F", "4e", 0.4031, 0.6368, 0.1219]], "relaxed_in": "r²SCAN+U+rVV10 (U = 3 eV on Cu)", "starting_structure": "a measured one from the Crystallography Open Database"}, "values": {"mean_charges_e": {"Cu": 1.37, "H": 0.65, "Si": 3.41, "O": -1.21, "F": -0.86}, "mean_basin_volumes_Å3": {"Cu": 9.2, "H": 1.6, "Si": 2.3, "O": 15.5, "F": 13.6}}, "ground_state": {"method": "r²SCAN+U+rVV10", "program": "our DFT code", "energy_above_hull_meV_per_atom": 0, "magnetic_order": "ferromagnetic", "kind_of_order_is_decided_in_this_method": false}, "notes_on_the_results": {"notes": ["The remaining notes are on the crystal's structure and ground state.", "Its volume ends 6% smaller than in the measured structure from which it began. The calculation leaves out thermal and zero-point expansion.", "The magnetic order is undecided, since the lowest states are too close to rank with confidence."]}, "run_times": {"this_property": ["Our DFT code, r²SCAN+U+rVV10 single point with Bader charges (40 atoms, 120 k-points, spin-polarised): 1.9 min on 16 vCPUs (Intel Xeon)."]}}